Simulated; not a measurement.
{"material": "amorphous SiO₂/largely crystalline HfO₂ with an oxide layer of 50% Mg and 50% V, at 3.6×10¹⁴ cations/cm²", "family": "thinner and thicker dipole layers between amorphous silica and largely crystalline hafnia", "design": {"dopant": "V", "codopant": "Mg", "share": 50, "cations": 4}, "added_cations_1e14_per_cm2": {"Mg": 1.81, "V": 1.81}, "method": "Learned potentials made this structure. NEP89 quenched the two films, and PET-MAD relaxed them, and then, with every mass set to 25 u, melted the middle of the stack at 5000 K, held it at 3200 K for 4.5 ps, cooled it to 1400 K in 9 ps and then to 100 K, and relaxed it. r²SCAN at 500 eV (PAW, Γ point, dipole correction) then relaxed it for up to 12 steps, towards 0.12 eV/Å. Atoms tagged 0 stayed where the potentials put them, and those tagged 2 moved as one body. The undoped stacks' and crystalline oxides' values were calculated beforehand in the DFT code, with the same PAW files. A threshold shift is the vacuum step of a blank, which is the same stack with a layer of HfO₂, less this stack's. The blank's layer has as many cations as this one. What HSE06 adds to the blank is taken from a blank with eight. No cell was tested for whether bonds still join the silica to the hafnia.", "check_against_measurements": "At this dose the method failed its check. With La, Al and Y, mean shifts from the blank were 0.165 V off, where predicting no shift gives 0.166, though the three came out in the measured order. From the stack with no layer, which wasn't the check's zero, they were 0.05 V off. The measured values were interpolated or scaled from other doses, and the other elements and quantities are unchecked at this one. Measured with Mg alone, in other stacks: −0.2 V (Ritzenthaler et al., ICICDT 2015) and −0.5 V (Sato et al., VLSI Symposium 2008), both at unknown doses. No measured shift was compared for V.", "limits": "There is no silicon channel, gate metal or fixed charge, and the layer was put at the interface by hand. The potentials have no explicit long-range electrostatics. PET-MAD's energies favour large dipoles more than r²SCAN's do, so it probably exaggerates differences between layers. The slab's free faces can set its gap. The melt's height is fixed by an assumed volume for each oxide, which the added thickness mostly repeats.", "note": "This is one small glass. Its step scatters from glass to glass by 0.6 to 1.2 V, depending on the layer, so only the mean of many is a prediction. A state's shares are as the DFT code divides it among the atoms, and another division would give other shares.", "zero_of_the_shifts": "The blank only adds HfO₂ to HfO₂, which should shift nothing, yet its vacuum step lies 0.21 ± 0.05 V from that of the stack with no layer, for an unknown cause. So the zero of these shifts is unsure by about that much, and those from the blank were mostly more negative than the measured ones. This layer's mean shift is negative from the blank and positive from the stack with no layer, so the calculation doesn't show which way it moves a threshold.", "threshold_shift_of_all_cells_V": {"mean": -0.188, "standard_error": 0.069, "cells": 125, "mean_from_the_stack_with_no_layer": 0.022}, "r2SCAN": {"vacuum_step_hafnia_less_silica_eV": -0.972, "slab_gap_eV": 1.752, "highest_filled_state_shares": {"O": 0.96, "Si": 0.0, "Hf": 0.04, "V": 0.0, "Mg": 0.0}, "lowest_empty_state_shares": {"O": 0.27, "Si": 0.01, "Hf": 0.02, "V": 0.69, "Mg": 0.0}, "threshold_shift_V": -0.913, "largest_force_left_eV_per_angstrom": 0.054, "dopants": {"Mg": {"effective_coordination_number": 3.89, "oxygen_bond_angstrom": 1.991, "share_of_its_oxygens_on_Si": 0.29, "share_of_its_oxygens_on_Hf": 0.71}, "V": {"effective_coordination_number": 3.92, "oxygen_bond_angstrom": 1.718, "share_of_its_oxygens_on_Si": 0.25, "share_of_its_oxygens_on_Hf": 0.75}}, "Si_O_Si_bridges": 41, "oxygens_on_one_Si": 14, "O_O_bonds": 0}, "structure_from_the_learned_potentials": {"cell_angstrom": [10.5, 10.5, 29.0], "elements": "O O Si O Si Si Si O O O O Si O O O O O O O Si O Si O Si O Si Si O O Si O Si O O O O O Si O O Si O Si Si O O Si O O O O Si Si O O O Si O Si O O O O O O O O Si O Si Si O Hf O O Hf O Hf O O Hf O Hf O O O O O Hf Hf O O Hf O O O O Hf O O Hf O O O O O O O Hf Hf O O O O Hf O Hf O Hf Hf O O Hf Hf Hf O O Hf O O Hf O Hf O O O O Hf O Hf O O O O V O O Mg V O O Mg O O O", "tags": "01110001101101101001010101101101101111000100010111111011000110001001110122111111122221211221121121211211112212212122222112221121222221112211212111111111111", "positions_angstrom": [[1.367, 3.552, 9.508], [0.004, 6.038, 13.9], [7.014, 4.673, 9.928], [3.22, 2.194, 14.131], [2.68, 0.043, 7.712], [1.785, 3.06, 8.011], [7.221, 2.867, 6.396], [4.816, 8.762, 13.803], [8.906, 9.237, 11.465], [1.906, 1.447, 7.944], [6.228, 9.116, 11.724], [5.971, 5.035, 14.964], [5.672, 4.278, 9.099], [0.332, 8.893, 14.894], [5.2, 5.237, 13.492], [3.459, 10.0, 9.058], [5.079, 3.799, 15.557], [0.466, 3.497, 7.086], [2.461, 7.602, 9.038], [9.969, 1.921, 13.715], [6.526, 1.433, 5.995], [9.664, 7.623, 17.63], [8.234, 2.994, 7.748], [7.472, 9.884, 11.06], [9.153, 5.465, 7.018], [4.968, 4.578, 12.018], [7.297, 1.447, 13.208], [6.089, 9.77, 7.229], [7.368, 0.868, 11.679], [4.729, 9.331, 12.3], [8.081, 5.749, 9.337], [10.422, 8.742, 11.237], [2.48, 2.432, 11.63], [5.876, 3.805, 6.609], [0.747, 0.938, 13.842], [10.473, 7.13, 11.411], [6.233, 5.227, 11.244], [2.138, 3.894, 10.966], [10.291, 7.312, 8.332], [7.688, 7.738, 7.807], [4.943, 3.433, 7.92], [8.681, 0.966, 13.976], [8.811, 6.591, 8.139], [9.366, 3.856, 6.866], [3.839, 0.305, 6.565], [3.801, 8.499, 11.221], [5.399, 0.698, 6.961], [3.55, 4.767, 11.163], [1.094, 4.785, 11.806], [4.959, 2.943, 12.214], [5.735, 6.496, 15.655], [10.423, 5.774, 12.294], [8.594, 3.5, 11.876], [5.242, 8.067, 9.019], [7.932, 3.415, 10.409], [9.874, 2.522, 12.185], [3.756, 8.474, 9.59], [8.5, 3.417, 5.477], [6.584, 8.789, 8.396], [4.134, 0.382, 12.253], [9.377, 6.798, 16.215], [1.533, 9.385, 7.416], [3.312, 3.668, 7.709], [7.314, 9.8, 9.445], [6.093, 1.119, 14.152], [0.505, 9.265, 9.809], [5.182, 1.82, 8.152], [1.037, 9.849, 13.847], [7.504, 3.064, 12.994], [3.748, 1.924, 12.525], [1.046, 8.33, 8.595], [0.937, 9.335, 12.346], [8.312, 9.643, 21.989], [4.814, 0.579, 23.516], [8.155, 9.623, 19.874], [0.993, 0.162, 18.222], [7.55, 4.663, 15.24], [1.572, 5.158, 18.108], [9.873, 1.378, 17.821], [4.873, 9.338, 19.82], [9.893, 2.936, 19.35], [10.059, 5.511, 21.707], [1.307, 4.392, 21.993], [3.062, 0.255, 21.704], [3.06, 5.502, 21.698], [5.336, 6.836, 19.049], [10.062, 0.26, 21.696], [1.052, 1.576, 19.646], [0.91, 7.026, 15.385], [6.562, 6.978, 23.089], [1.31, 0.577, 23.517], [4.6, 4.183, 19.834], [4.419, 7.923, 15.532], [1.307, 3.019, 23.467], [1.21, 4.1, 19.817], [10.01, 4.256, 17.727], [4.806, 3.021, 23.471], [6.61, 2.951, 19.379], [3.059, 2.977, 21.511], [9.766, 9.284, 17.632], [4.948, 0.108, 18.142], [8.309, 5.831, 23.523], [6.193, 4.455, 17.956], [1.261, 5.044, 16.012], [0.774, 7.158, 17.646], [2.679, 3.383, 17.743], [10.06, 8.234, 21.51], [6.56, 8.232, 21.506], [6.919, 8.107, 19.392], [10.061, 6.981, 23.095], [4.811, 5.829, 23.512], [3.713, 5.576, 17.171], [10.062, 2.984, 21.509], [8.259, 4.139, 19.894], [3.062, 6.976, 23.086], [3.061, 8.228, 21.502], [10.062, 1.727, 23.091], [6.562, 0.26, 21.699], [6.562, 1.725, 23.094], [2.946, 2.417, 19.463], [6.644, 9.354, 17.796], [8.312, 0.577, 23.517], [1.311, 9.642, 21.988], [3.061, 1.726, 23.095], [9.479, 4.685, 15.81], [4.36, 0.75, 16.199], [8.31, 8.273, 23.463], [3.136, 8.207, 19.323], [4.81, 8.27, 23.46], [8.313, 3.019, 23.465], [4.81, 4.388, 21.992], [6.562, 5.507, 21.701], [8.311, 4.394, 21.995], [3.861, 8.76, 17.378], [8.52, 7.169, 18.672], [2.711, 6.334, 19.278], [1.313, 8.271, 23.461], [4.812, 9.642, 21.988], [2.625, 9.893, 14.396], [8.234, 0.24, 18.205], [1.313, 5.83, 23.518], [8.178, 1.691, 19.608], [6.556, 2.98, 21.514], [2.994, 0.576, 18.497], [4.822, 5.319, 18.46], [1.692, 0.942, 16.358], [9.005, 5.044, 12.099], [5.902, 2.065, 15.773], [2.925, 0.855, 15.262], [6.636, 1.479, 17.558], [1.465, 9.254, 19.627], [3.158, 4.122, 15.873], [2.805, 7.087, 14.964], [10.046, 3.111, 14.787], [4.939, 1.69, 19.477]]}, "structure_after_r2SCAN": {"cell_angstrom": [10.5, 10.5, 29.0], "elements": "O O Si O Si Si Si O O O O Si O O O O O O O Si O Si O Si O Si Si O O Si O Si O O O O O Si O O Si O Si Si O O Si O O O O Si Si O O O Si O Si O O O O O O O O Si O Si Si O Hf O O Hf O Hf O O Hf O Hf O O O O O Hf Hf O O Hf O O O O Hf O O Hf O O O O O O O Hf Hf O O O O Hf O Hf O Hf Hf O O Hf Hf Hf O O Hf O O Hf O Hf O O O O Hf O Hf O O O O V O O Mg V O O Mg O O O", "tags": "01110001101101101001010101101101101111000100010111111011000110001001110122111111122221211221121121211211112212212122222112221121222221112211212111111111111", "positions_angstrom": [[1.367, 3.552, 9.508], [-0.178, 6.078, 13.822], [7.005, 4.675, 9.93], [3.106, 2.18, 14.044], [2.68, 0.043, 7.712], [1.785, 3.06, 8.011], [7.221, 2.867, 6.396], [4.673, 8.754, 13.803], [8.871, 9.205, 11.45], [1.906, 1.447, 7.944], [6.194, 9.089, 11.746], [5.706, 5.062, 14.956], [5.672, 4.278, 9.099], [0.096, 8.948, 14.871], [5.058, 5.257, 13.44], [3.459, 10.0, 9.058], [4.749, 3.859, 15.517], [0.466, 3.497, 7.086], [2.461, 7.602, 9.038], [9.907, 1.927, 13.668], [6.526, 1.433, 5.995], [9.292, 7.661, 17.512], [8.234, 2.994, 7.748], [7.435, 9.862, 11.07], [9.153, 5.465, 7.018], [4.922, 4.567, 11.981], [7.249, 1.442, 13.216], [6.089, 9.77, 7.229], [7.309, 0.84, 11.692], [4.682, 9.316, 12.302], [8.081, 5.749, 9.337], [10.385, 8.712, 11.209], [2.462, 2.41, 11.56], [5.876, 3.805, 6.609], [0.699, 0.942, 13.785], [10.446, 7.095, 11.325], [6.219, 5.211, 11.249], [2.117, 3.889, 10.957], [10.291, 7.312, 8.332], [7.688, 7.738, 7.807], [4.943, 3.433, 7.92], [8.647, 0.944, 13.939], [8.811, 6.591, 8.139], [9.366, 3.856, 6.866], [3.839, 0.305, 6.565], [3.771, 8.483, 11.213], [5.399, 0.698, 6.961], [3.526, 4.755, 11.102], [1.095, 4.771, 11.844], [4.924, 2.933, 12.193], [5.465, 6.527, 15.628], [10.375, 5.755, 12.234], [8.564, 3.447, 11.811], [5.242, 8.067, 9.019], [7.874, 3.37, 10.36], [9.841, 2.474, 12.118], [3.756, 8.474, 9.59], [8.5, 3.417, 5.477], [6.584, 8.789, 8.396], [4.107, 0.369, 12.235], [9.075, 6.803, 16.096], [1.533, 9.385, 7.416], [3.312, 3.668, 7.709], [7.314, 9.8, 9.445], [6.044, 1.155, 14.174], [0.505, 9.265, 9.809], [5.182, 1.82, 8.152], [0.898, 9.831, 13.834], [7.493, 3.048, 12.958], [3.708, 1.909, 12.483], [1.046, 8.33, 8.595], [0.879, 9.279, 12.348], [7.894, 9.666, 21.917], [4.396, 0.601, 23.444], [7.757, 9.641, 19.796], [0.624, 0.223, 18.128], [7.266, 4.615, 15.231], [1.18, 5.198, 18.079], [9.481, 1.418, 17.742], [4.461, 9.37, 19.753], [9.495, 2.959, 19.284], [9.641, 5.534, 21.636], [0.889, 4.415, 21.921], [2.644, 0.278, 21.632], [2.642, 5.525, 21.626], [4.94, 6.858, 19.038], [9.644, 0.283, 21.624], [0.672, 1.618, 19.557], [0.65, 7.064, 15.339], [6.143, 7.001, 23.018], [0.891, 0.6, 23.445], [4.198, 4.199, 19.772], [4.118, 7.936, 15.504], [0.889, 3.042, 23.395], [0.797, 4.134, 19.757], [9.655, 4.276, 17.644], [4.388, 3.043, 23.399], [6.216, 2.972, 19.313], [2.641, 2.999, 21.439], [9.382, 9.32, 17.521], [4.56, 0.15, 18.101], [7.89, 5.854, 23.451], [5.793, 4.5, 17.914], [0.956, 5.097, 15.982], [0.413, 7.216, 17.583], [2.368, 3.491, 17.712], [9.642, 8.257, 21.438], [6.142, 8.255, 21.434], [6.528, 8.134, 19.303], [9.643, 7.004, 23.023], [4.393, 5.852, 23.44], [3.383, 5.711, 17.091], [9.644, 3.007, 21.437], [7.858, 4.163, 19.808], [2.643, 6.998, 23.014], [2.643, 8.251, 21.43], [9.644, 1.75, 23.019], [6.144, 0.282, 21.627], [6.144, 1.748, 23.022], [2.576, 2.458, 19.406], [6.245, 9.388, 17.727], [7.894, 0.6, 23.445], [0.892, 9.665, 21.916], [2.643, 1.748, 23.023], [9.216, 4.694, 15.726], [4.064, 0.812, 16.142], [7.892, 8.295, 23.391], [2.736, 8.233, 19.257], [4.392, 8.293, 23.388], [7.895, 3.042, 23.393], [4.392, 4.41, 21.92], [6.144, 5.53, 21.629], [7.893, 4.417, 21.923], [3.474, 8.788, 17.317], [8.122, 7.214, 18.531], [2.335, 6.348, 19.223], [0.895, 8.294, 23.389], [4.394, 9.664, 21.916], [2.455, 9.853, 14.459], [7.848, 0.27, 18.143], [0.895, 5.853, 23.446], [7.797, 1.71, 19.554], [6.138, 3.003, 21.442], [2.613, 0.64, 18.398], [4.42, 5.361, 18.414], [1.394, 1.085, 16.273], [8.99, 4.992, 11.973], [5.596, 2.128, 15.722], [2.645, 0.911, 15.2], [6.251, 1.54, 17.533], [1.079, 9.309, 19.524], [2.844, 4.234, 15.851], [2.538, 7.088, 14.856], [9.931, 3.146, 14.707], [4.547, 1.706, 19.448]]}, "run_times": ["melt and quench of 2 cells with the learned potential PET-MAD, 64 runs (155 atoms): 1,816 to 5,618 s each on 4 vCPUs (AMD EPYC, Intel Xeon).", "r²SCAN relaxation, 128 runs (155 atoms): 90 to 798 s each on 16 vCPUs (AMD EPYC, Intel Xeon).", "HSE06 single point, 4 runs (155 atoms): 434 to 780 s each on 16 vCPUs (AMD EPYC)."]}